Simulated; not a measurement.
{"formula": "Mg4Pd5Zn", "space_group": "P4/mmm", "property": "Bader charges", "method": {"name": "r²SCAN, with Bader's analysis of the density", "program": "our DFT code", "known_error": "In our tests on over 100 crystals, our DFT code's and VASP's mean charges of an element differed by 0.01 e in the median, and by about 0.3 e at most, in perchlorates, where our DFT code's match a calculation with all the electrons."}, "notes": ["Sites are numbered by element in the order of the structure's list, and are given only where an element's atoms differ by 0.05 e or more.", "A Bader charge is not an oxidation state: in a salt it's usually smaller, and in an alloy it also counts how the atoms share the space.", "Our own script averages the atoms' charges, and gives any maximum of the density on a bond between two like atoms of a non-metal or metalloid to those atoms.", "Electrons between the atoms, as in an electride, count as an atom's unless the density has a maximum there."], "values": {"mean_charges_e": {"Mg": 1.58, "Pd": -1.35, "Zn": 0.44}, "charges_of_unlike_sites_e": {"Pd1": -1.58, "Pd2": -1.58, "Pd3": -1.01}, "mean_basin_volumes_Å3": {"Mg": 5.5, "Pd": 23.9, "Zn": 11.5}}, "structure": {"cell": {"a": 3.023, "c": 16.76}, "sites": [["Mg", "2g", 0, 0, 0.1021], ["Mg", "2g", 0, 0, 0.3059], ["Pd", "1c", 0.5, 0.5, 0], ["Pd", "2h", 0.5, 0.5, 0.2044], ["Pd", "2h", 0.5, 0.5, 0.4087], ["Zn", "1b", 0, 0, 0.5]], "relaxed_in": "r²SCAN", "starting_structure": "a calculated one from the Alexandria database"}, "ground_state": {"method": "r²SCAN", "program": "our DFT code", "energy_above_hull_meV_per_atom": 4, "magnetic_order": "none"}, "run_times": {"this_property": ["Our DFT code, r²SCAN single point with Bader charges (10 atoms, 512 k-points): 33 s on 4 vCPUs (Intel Xeon)."]}}